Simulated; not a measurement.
{"property": "hyperfine couplings of a paramagnetic defect, as ESR and ENDOR would see them", "host": "wurtzite GaN", "formula": "GaN", "defect": "a vacancy of Ga next to an interstitial F", "symbol": "v_Ga–F_i", "charge": 1, "spin_S": "3/2", "method": "Every coupling is calculated by DFT, and not measured, in the plane-wave PAW program VASP 6.6.1 (a patched build), with the tensors as in Szász, Hornos, Marsman and Gali (Phys. Rev. B 88, 075202). Each is under its method's name: the screened hybrid HSE06; DD-PBE0, an unscreened hybrid with a share of 1/ε∞ = 0.184 of exact exchange (with ε∞ from r²SCAN in our DFT code); the meta-GGA r²SCAN; or the GGA PBEsol. With less exact exchange a trapped carrier tends to spread further. The cell has 156 sites, on r²SCAN's lattice from our DFT code, with the Γ point alone, a cutoff of 405 eV and the PAW files F, Ga_d_GW and N. The starting structure and the spin came from an earlier search over sites, shapes and spins, in r²SCAN and HSE06 in our DFT code. HSE06 relaxed it at that spin, aiming at forces under 0.05 eV/Å. Each method was then made self-consistent at that one structure and spin, from HSE06's orbitals. To show the one k-point's error, which is probably smaller in the hybrids, PBEsol was also run on a 2×2×2 Monkhorst–Pack mesh. The contact term includes VASP's perturbative term for the core's polarisation at F and N, which VASP finds with a GGA's potential in every method. It leaves out the frozen core's polarisation at Ga. No zero-field splitting is given, since this method can't give one for spins on heavier atoms or on separate anions. The calculation is scalar-relativistic, with no spin–orbit coupling, and so has no g shift and no orbital term. It has no vibrations either. Nuclear spins, moments and abundances are from EasySpin's table, after Stone (IAEA INDC(NDS)-0658 and 0650).", "lab_check": "For nuclei other than transition-metal guests' own, the method passed its check against 73 measured couplings of 45 centres: HSE06's median error in a coupling's size was 7%, with 65 within 30%. DD-PBE0's was 7%, r²SCAN's 10% and PBEsol's 19%. HSE06's median error in 16 measured quadrupole couplings' sizes was 8%, and 58 of 71 centres had the point group of their source's model. Signs weren't checked, and many of the measured values were read from abstracts or from others' tables. Another 8 measured centres have no finished calculation.", "known_error": "In tests in HSE06 on a few centres, the largest coupling of the atom with the most spin changed by up to 7% in a cell twice as large (5 centres, in SiC, AlN, Si₃N₄ and HfO₂), by up to 3% with a higher cutoff and finer grids (9 centres), and by under 1% when relaxed further (10). In the first two of those tests, weaker couplings changed by up to 11% and 6%. All of those were at the Γ point. For five more centres in smaller cells of InGaZnO₄, In₂O₃ and ZnO, three of them at a mean-value point, the higher cutoff and finer grids changed none by over 4%. In narrower gaps the spin reaches further, and the errors are larger: for Se⁺ in Si, in PBEsol, 512 sites on a mesh changed the nearest Si's coupling by about 20%, and a weaker one by over a factor of two. Each PAW file was tested on a few small radicals or free ions, against all-electron X2C in PySCF in the same functional, with the coupling's operator by our own code. Each isotope below has VASP's error in a for the worst test with s-like spin, and for the worst with pure p or d spin, whose a comes from polarisation alone, where there was such a test. Those errors are percentages of the all-electron HSE06 value, and a positive one lies on the side away from zero. With p or d spin, much of r²SCAN's and PBEsol's difference from HSE06 in a is this error in the core's treatment, so b and the atoms' spins compare the functionals more fairly. The field gradients weren't tested in that way. Quadrupole couplings of B, Zn, Ga, Ge and In may be somewhat off. Searching 61 defects again, with three times the random moves, found a lower state at 7 of their 183 stable charges (4%).", "definitions": "Couplings are for H = S·A·I, with the state's whole spin S, and include the sign of the isotope's magnetic moment. The isotropic part a is the contact term. The axial part b is half of the dipolar principal value of largest size, so an axial tensor has a + 2b along its axis and a − b across it. At g = 2, 28.0 MHz splits a line by 1 mT. Vzz is the electric field gradient's principal value of largest size, and η is |Vxx − Vyy|/|Vzz|. In the methods other than HSE06, b and Vzz are from the principal values whose axes lie nearest to HSE06's. An atom's spin is the net spin, in electrons, of all the space that is nearer to it than to any other atom, so a vacancy's is shared among its neighbours. The parts by angular momentum are those within its PAW sphere, which misses much of a diffuse orbital and can take in some of a neighbour's. Places are in Å from the defect's middle. They and the axes are in the Cartesian frame of the primitive cell below. A small v is a vacancy.", "notes": ["The search's lowest state has opposed spins, whose couplings one determinant can't give, so the state with those spins parallel is given by our choice.", "Another state, with Sz = 1/2, was relaxed too, and in HSE06 lies 0.02 eV below this one, which is too close to tell which is the ground state. That one has opposed spins, and so is a mixture of spin states, whose own energies usually lie further apart."], "structure_in_HSE06": {"in_words": "One F lies 0.69 Å from a 4-fold site of Ga, with 1 N at 1.46 Å.", "atoms_as_element_x_y_z_spin": ["F 0.00 0.00 0.00 0.07", "N 0.00 0.00 1.46 0.01", "N -1.86 -1.07 -1.44 0.87", "N 0.00 2.14 -1.44 0.87", "N 1.86 -1.07 -1.44 0.87"]}, "spin_on_all_atoms_by_element": {"HSE06": {"F": 0.07, "Ga": -0.02, "N": 2.96}, "DD-PBE0": {"F": 0.07, "Ga": -0.01, "N": 2.94}, "r²SCAN": {"F": 0.07, "Ga": -0.03, "N": 2.96}, "PBEsol": {"F": 0.08, "Ga": 0.03, "N": 2.89}, "PBEsol on the mesh": {"F": 0.09, "Ga": 0.03, "N": 2.89}}, "isotopes": {"¹⁹F": {"I": "1/2", "γ/2π_MHz/T": 40.078, "natural_abundance_percent": 100.0, "tests_on_radicals": {"with s-like spin": {"all_electron_a_in_HSE06_MHz": 999, "VASP's_error_percent": {"HSE06": -1, "r²SCAN": 7, "PBEsol": 0}}, "with pure p spin": {"all_electron_a_in_HSE06_MHz": 153, "VASP's_error_percent": {"HSE06": 32, "r²SCAN": 205, "PBEsol": 59}}, "VASP's_error_in_b_in_HSE06_percent": 1}}, "¹⁴N": {"I": "1", "γ/2π_MHz/T": 3.078, "Q_barn": 0.02044, "natural_abundance_percent": 99.632, "tests_on_radicals": {"with s-like spin": {"all_electron_a_in_HSE06_MHz": 127, "VASP's_error_percent": {"HSE06": 2, "r²SCAN": 13, "PBEsol": 5}}, "with pure p spin": {"all_electron_a_in_HSE06_MHz": 26.2, "VASP's_error_percent": {"HSE06": 6, "r²SCAN": 67, "PBEsol": 22}}, "VASP's_error_in_b_in_HSE06_percent": 3}}, "⁶⁹Ga": {"I": "3/2", "γ/2π_MHz/T": 10.248, "Q_barn": 0.171, "natural_abundance_percent": 60.108, "tests_on_radicals": {"with s-like spin": {"all_electron_a_in_HSE06_MHz": 1783, "VASP's_error_percent": {"HSE06": -1, "r²SCAN": -3, "PBEsol": 0}}, "with pure p spin": {"all_electron_a_in_HSE06_MHz": -310, "VASP's_error_percent": {"HSE06": 22, "r²SCAN": 31, "PBEsol": 5}}, "VASP's_error_in_b_in_HSE06_percent": -2}}}, "about_the_shells": "No symmetry was imposed on the runs. The approximate point group has those of the crystal's operations that keep the nearby atoms within 0.07 Å (0.2 Å in a flexible network, if its bonds match), and the main spins and their couplings within 15%, in HSE06 or on a mesh if one was run. Spins and tensors are averaged over it, since the supercell and its k-point often have less symmetry than the defect. Where they split like nuclei by more than that, the group found is too low. A shell is the nuclei of one element that lie about as far from the defect's middle and whose principal values match within about 5% of the largest, by symmetry or by chance. Its values are their mean, and its place, neighbours and axis are those of one of them. Only the defect's own atoms, those with the most spin and the most strongly coupled are given, and none that lies nearly as close to the defect's image in the next cell. The values are for one frozen structure, whose spin can be gathered on fewer atoms than ESR finds. A real centre that hops or tunnels between like distortions shows their average, and one on another of the host's sites may differ.", "approximate_point_group": "C3v", "shells": [{"nucleus": "¹⁹F", "count": 1, "role": "the defect's own", "place_Å": "0.00 0.00 0.00", "from_the_nearest_atom_with_the_most_spin_Å": 2.58, "neighbours": "1 N at 1.46 Å", "spin_on_each_atom": {"HSE06": 0.068, "DD-PBE0": 0.07, "r²SCAN": 0.072, "PBEsol": 0.082, "PBEsol on the mesh": 0.085}, "spin_in_its_sphere_in_HSE06": {"s": 0.005, "p": 0.036}, "isotropic_a_MHz": {"HSE06": 165, "DD-PBE0": 164, "r²SCAN": 179, "PBEsol": 155, "PBEsol on the mesh": 160}, "core's_part_of_a_in_HSE06_MHz": -16.6, "axial_b_MHz": {"HSE06": -11.0, "DD-PBE0": -11.9, "r²SCAN": -13.3, "PBEsol": -16.0, "PBEsol on the mesh": -16.2}, "principal_values_in_HSE06_MHz": [176, 176, 143], "axis_of_b_in_HSE06": "0.00 0.00 1.00"}, {"nucleus": "¹⁴N", "count": 3, "role": "the one with the most spin in HSE06", "place_Å": "1.86 -1.07 -1.44", "neighbours": "3 Ga at 1.92 to 1.93 Å", "spin_on_each_atom": {"HSE06": 0.873, "DD-PBE0": 0.856, "r²SCAN": 0.85, "PBEsol": 0.753, "PBEsol on the mesh": 0.762}, "spin_in_its_sphere_in_HSE06": {"s": 0.024, "p": 0.56}, "isotropic_a_MHz": {"HSE06": 11.8, "DD-PBE0": 10.9, "r²SCAN": 20.7, "PBEsol": 8.47, "PBEsol on the mesh": 8.57}, "core's_part_of_a_in_HSE06_MHz": -13.6, "axial_b_MHz": {"HSE06": 13.4, "DD-PBE0": 13.2, "r²SCAN": 13.2, "PBEsol": 11.5, "PBEsol on the mesh": 11.6}, "principal_values_in_HSE06_MHz": [38.6, -1.54, -1.51], "axis_of_b_in_HSE06": "0.81 -0.47 -0.34", "quadrupole_coupling_eQVzz/h_MHz": {"HSE06": 4.37, "DD-PBE0": 4.27, "r²SCAN": 4.14, "PBEsol": 3.37, "PBEsol on the mesh": 3.45}, "η_in_HSE06": 0.03}, {"nucleus": "⁶⁹Ga", "count": 6, "place_Å": "3.24 0.03 -0.67", "from_the_nearest_atom_with_the_most_spin_Å": 1.92, "neighbours": "4 N at 1.92 to 1.94 Å", "spin_on_each_atom": {"HSE06": -0.005, "DD-PBE0": -0.004, "r²SCAN": -0.007, "PBEsol": -0.002, "PBEsol on the mesh": -0.002}, "spin_in_its_sphere_in_HSE06": {"s": -0.006, "p": -0.012, "d": 0.009}, "isotropic_a_MHz": {"HSE06": -35.2, "DD-PBE0": -34.0, "r²SCAN": -36.7, "PBEsol": -31.6, "PBEsol on the mesh": -31.4}, "axial_b_MHz": {"HSE06": 0.37, "DD-PBE0": 0.37, "r²SCAN": 0.5, "PBEsol": 0.69, "PBEsol on the mesh": 0.69}, "principal_values_in_HSE06_MHz": [-35.7, -35.5, -34.5], "axis_of_b_in_HSE06": "-0.62 0.68 0.38", "quadrupole_coupling_eQVzz/h_MHz": {"HSE06": 9.79, "DD-PBE0": 9.71, "r²SCAN": 9.35, "PBEsol": 9.21, "PBEsol on the mesh": 9.24}, "η_in_HSE06": 0.71}, {"nucleus": "⁶⁹Ga", "count": 3, "place_Å": "1.60 -0.92 -3.35", "from_the_nearest_atom_with_the_most_spin_Å": 1.93, "neighbours": "4 N at 1.93 to 1.94 Å", "spin_on_each_atom": {"HSE06": -0.001, "DD-PBE0": -0.001, "r²SCAN": -0.003, "PBEsol": 0.002, "PBEsol on the mesh": 0.002}, "spin_in_its_sphere_in_HSE06": {"s": -0.006, "p": -0.01, "d": 0.011}, "isotropic_a_MHz": {"HSE06": -33.0, "DD-PBE0": -32.0, "r²SCAN": -35.4, "PBEsol": -30.4, "PBEsol on the mesh": -30.3}, "axial_b_MHz": {"HSE06": 1.22, "DD-PBE0": 1.24, "r²SCAN": 1.22, "PBEsol": 1.32, "PBEsol on the mesh": 1.31}, "principal_values_in_HSE06_MHz": [-34.8, -33.7, -30.6], "axis_of_b_in_HSE06": "0.72 -0.42 0.55", "quadrupole_coupling_eQVzz/h_MHz": {"HSE06": 11.2, "DD-PBE0": 11.0, "r²SCAN": 10.4, "PBEsol": 9.29, "PBEsol on the mesh": 9.35}, "η_in_HSE06": 0.07}, {"nucleus": "⁶⁹Ga", "count": 6, "place_Å": "6.39 0.01 -0.69", "from_the_nearest_atom_with_the_most_spin_Å": 4.71, "neighbours": "4 N at 1.94 to 1.96 Å", "spin_on_each_atom": {"HSE06": 0.003, "DD-PBE0": 0.003, "r²SCAN": 0.004, "PBEsol": 0.004, "PBEsol on the mesh": 0.004}, "spin_in_its_sphere_in_HSE06": {"p": 0.003, "d": 0.001}, "isotropic_a_MHz": {"HSE06": 1.86, "DD-PBE0": 1.93, "r²SCAN": 1.9, "PBEsol": 1.54, "PBEsol on the mesh": 1.04}, "axial_b_MHz": {"HSE06": 0.7, "DD-PBE0": 0.76, "r²SCAN": 0.81, "PBEsol": 0.94, "PBEsol on the mesh": 0.99}, "principal_values_in_HSE06_MHz": [3.26, 1.19, 1.14], "axis_of_b_in_HSE06": "0.79 0.50 0.34", "quadrupole_coupling_eQVzz/h_MHz": {"HSE06": 2.42, "DD-PBE0": 2.35, "r²SCAN": 2.33, "PBEsol": 1.98, "PBEsol on the mesh": 2.15}, "η_in_HSE06": 0.76}, {"nucleus": "⁶⁹Ga", "count": 1, "place_Å": "0.00 0.00 -5.89", "from_the_nearest_atom_with_the_most_spin_Å": 4.94, "neighbours": "4 N at 1.94 to 1.98 Å", "spin_on_each_atom": {"HSE06": 0.001, "DD-PBE0": 0.001, "r²SCAN": 0.001, "PBEsol": 0.001, "PBEsol on the mesh": 0.002}, "spin_in_its_sphere_in_HSE06": {"p": 0.001}, "isotropic_a_MHz": {"HSE06": -2.88, "DD-PBE0": -3.07, "r²SCAN": -3.86, "PBEsol": -3.57, "PBEsol on the mesh": -1.95}, "axial_b_MHz": {"HSE06": 0.33, "DD-PBE0": 0.36, "r²SCAN": 0.39, "PBEsol": 0.37, "PBEsol on the mesh": 0.41}, "principal_values_in_HSE06_MHz": [-3.21, -3.21, -2.21], "axis_of_b_in_HSE06": "0.00 0.00 1.00", "quadrupole_coupling_eQVzz/h_MHz": {"HSE06": 10.4, "DD-PBE0": 10.3, "r²SCAN": 10.2, "PBEsol": 9.15, "PBEsol on the mesh": 9.46}, "η_in_HSE06": 0.0}, {"nucleus": "¹⁴N", "count": 6, "place_Å": "4.80 -0.92 -1.33", "from_the_nearest_atom_with_the_most_spin_Å": 2.95, "neighbours": "4 Ga at 1.94 to 1.96 Å", "spin_on_each_atom": {"HSE06": 0.035, "DD-PBE0": 0.038, "r²SCAN": 0.04, "PBEsol": 0.051, "PBEsol on the mesh": 0.051}, "spin_in_its_sphere_in_HSE06": {"s": 0.002, "p": 0.026}, "isotropic_a_MHz": {"HSE06": 1.59, "DD-PBE0": 1.52, "r²SCAN": 1.83, "PBEsol": 1.28, "PBEsol on the mesh": 1.15}, "core's_part_of_a_in_HSE06_MHz": -0.63, "axial_b_MHz": {"HSE06": 0.69, "DD-PBE0": 0.73, "r²SCAN": 0.78, "PBEsol": 0.89, "PBEsol on the mesh": 0.92}, "principal_values_in_HSE06_MHz": [2.98, 0.91, 0.9], "axis_of_b_in_HSE06": "1.00 -0.08 -0.02", "quadrupole_coupling_eQVzz/h_MHz": {"HSE06": 0.08, "DD-PBE0": 0.08, "r²SCAN": 0.08, "PBEsol": 0.14, "PBEsol on the mesh": 0.13}}, {"nucleus": "⁶⁹Ga", "count": 3, "place_Å": "-4.78 -2.76 -0.69", "from_the_nearest_atom_with_the_most_spin_Å": 3.46, "neighbours": "4 N at 1.94 to 1.95 Å", "spin_on_each_atom": {"HSE06": -0.001, "DD-PBE0": -0.001, "r²SCAN": -0.001, "PBEsol": -0.001, "PBEsol on the mesh": -0.001}, "spin_in_its_sphere_in_HSE06": {"p": -0.001}, "isotropic_a_MHz": {"HSE06": -2.35, "DD-PBE0": -2.46, "r²SCAN": -2.95, "PBEsol": -3.91, "PBEsol on the mesh": -3.53}, "axial_b_MHz": {"HSE06": 0.21, "DD-PBE0": 0.22, "r²SCAN": 0.23, "PBEsol": 0.25, "PBEsol on the mesh": 0.24}, "principal_values_in_HSE06_MHz": [-2.63, -2.49, -1.92], "axis_of_b_in_HSE06": "0.85 0.49 -0.20", "quadrupole_coupling_eQVzz/h_MHz": {"HSE06": 2.66, "DD-PBE0": 2.6, "r²SCAN": 2.58, "PBEsol": 2.37, "PBEsol on the mesh": 2.39}, "η_in_HSE06": 0.17}], "agreement_between_methods": {"about": "Each is against HSE06. The overlap is 1 − Σ|s − s′|/Σ(|s| + |s′|) over all atoms, and is 1 where their spins are the same. The counts and the mean are over the shells above that have a principal value of 5 MHz or more in HSE06, and the mean is of the changes' sizes, in the principal value whose axis lies nearest to that of HSE06's largest.", "DD-PBE0": {"overlap_of_the_atoms'_spins": 0.98, "shells_with_the_same_sign_of_a": "4 of 4", "same_strongest_shell": true, "mean_change_in_the_largest_principal_value_percent": 3}, "r²SCAN": {"overlap_of_the_atoms'_spins": 0.97, "shells_with_the_same_sign_of_a": "4 of 4", "same_strongest_shell": true, "mean_change_in_the_largest_principal_value_percent": 11}, "PBEsol": {"overlap_of_the_atoms'_spins": 0.88, "shells_with_the_same_sign_of_a": "4 of 4", "same_strongest_shell": true, "mean_change_in_the_largest_principal_value_percent": 9}}, "host_crystal": {"space_group": "P6_3mc", "primitive_cell_Å": ["3.1839 0.0000 0.0000", "-1.5920 2.7574 0.0000", "0.0000 0.0000 5.1846"], "supercell_matrix": [[3, -1, 1], [-2, -3, 2], [1, -2, -2]], "nearest_image_Å": 12.6}, "run_times": ["a rough start in PBEsol or PBEsol+U, an HSE06 relaxation, and the couplings in HSE06 and then in the three other methods, and in PBEsol on a mesh, in VASP (156 atoms): 14,001 s on 32 vCPUs (AMD EPYC).", "a rough start in PBEsol or PBEsol+U and an HSE06 relaxation of the other state, in VASP (156 atoms): 4,987 s on 32 vCPUs (Intel Xeon)."]}